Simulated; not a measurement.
{"formula": "Mn3Au5", "space_group": "C2/m", "property": "plasma frequency and Fermi velocity", "method": {"name": "r²SCAN", "program": "The DFT code and BoltzTraP2 26.3.1", "known_error": "In our tests on 28 metals, its plasma frequencies missed the measured ones by 13% in the median and were mostly too high, most of all in the magnets Fe and FeSn, at 1.7 and 2.6 times the measured."}, "notes": ["BoltzTraP2 interpolated the bands from 1507 irreducible k-points. The sums over the Fermi surface are at 300 K, without spin–orbit coupling. The plasma frequency is Drude's, unscreened. All electrons are taken to have one mean free path λ, which isn't calculated. Correlations that make electrons heavier are left out.", "These are the figures of the magnetic order that is given, and can change much with that order.", "The remaining notes are on the crystal's structure and ground state.", "r²SCAN can give a metal moments that are too large, or that the real one lacks, and can choose the wrong order.", "r²SCAN's large moments on Mn made several metals' volumes over 5% too large in our tests."], "caution": "The crystal's structure or ground state is in some doubt; see the notes after the results.", "structure": {"cell": {"a": 8.595, "b": 7.232, "c": 4.335, "beta": 94.04}, "sites": [["Mn", "2a", 0, 0, 0], ["Mn", "4i", 0.2671, 0, 0.4991], ["Au", "2b", 0, 0.5, 0], ["Au", "4e", 0.25, 0.25, 0], ["Au", "4h", 0, 0.221, 0.5]], "relaxed_in": "r²SCAN", "starting_structure": "a calculated one from the Alexandria database"}, "values": {"plasma_frequency_eV": 4.29, "rms_fermi_velocity_1e5_m_per_s": 5.98, "resistivity_times_mean_free_path_1e-16_ohm_m2": 16.8, "lowest_plasma_frequency_eV": 3.9, "highest_plasma_frequency_eV": 4.52, "resistivity_times_mean_free_path_along_best_axis_1e-16_ohm_m2": 14.9, "resistivity_times_mean_free_path_along_worst_axis_1e-16_ohm_m2": 20.5}, "ground_state": {"method": "r²SCAN", "program": "dft", "energy_above_hull_meV_per_atom": 53, "magnetic_order": "antiferromagnetic"}, "notes_on_the_results": {"notes": ["The plasma frequency is 4.52 eV along b, 4.44 at 15° from [101] and 3.90 at 21° from [10−1], with a root mean square of 4.29. On their own k-mesh, these sums have 0.33 states per eV and atom at the Fermi level.", "The resistivity times λ is 14.9 × 10⁻¹⁶ Ω m² along b, 15.9 at 15° from [101] and 20.5 at 22° from [10−1], with a harmonic mean of 16.8.", "The remaining notes are on the crystal's structure and ground state.", "The crystal's relaxation began in space group Cmmm with 8 atoms in the primitive cell, and didn't keep that symmetry.", "Another structure of this formula, one from Alexandria in space group P4/mmm, lies 51 meV per atom below the crystal."]}, "run_times": {"this_property": ["r²SCAN single point with band energies, 11 runs (16 atoms, 7×7×7 k-mesh, spin-polarised): from 75 s (bands at 283 k-points) to 3.0 min (bands at 320 k-points) on 16 vCPUs (Intel Xeon), summing to 22 min.", "BoltzTraP2, band interpolation and Boltzmann transport, 4 runs (16 atoms, 14 bands): from 6 s (88 irreducible k-points) to 17 s (1,507 irreducible k-points) on 4 vCPUs (AMD EPYC), summing to 39 s.", "Together these used 6.0 vCPU-hours."]}}